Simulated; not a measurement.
{"formula": "SrCuMg30O32", "space_group": "P4/mmm", "property": "relaxed structure and formation energy", "method": {"name": "r²SCAN+U (U = 3 eV on Cu)", "program": "dft", "known_error": "On oxides, oxysalts and halides of mono- and divalent Cu in our tests, each left out of the fit of its elements' energies, it missed measured formation enthalpies by 0.02 eV per atom on average. Its competing phases and elements may have used any of our builds. Put on one zero, their energies agreed within 0.13 meV per atom in nine of ten, but about one magnetic run in fifty ended in another state."}, "notes": ["A learned potential took the relaxation's first steps, and DFT finished it. No distortion of lower symmetry was looked for, except any that an order of spins or orbitals brings, so the crystal may be unstable against one.", "The hull is built from a list of measured and predicted phases of these elements, in the same method. Most of those were relaxed by a learned potential and then loosely by DFT, which in a few left the potential's cell as it was.", "The energies of the metals with a U, and of O₂, F₂ and Cl₂, each have a shift that is fitted to measured formation enthalpies.", "A label such as Mg1 counts that element's sites, in the structure's order.", "The formation energy is relative to fcc Sr (ferromagnetic in r²SCAN, unlike the real metal; the moments lower that metal by about 8 meV per Sr atom), Cu's fitted energy, hcp Mg and O₂'s fitted energy.", "In our tests on ten oxides and oxychlorides of divalent Cu, the gap in r²SCAN with a U missed measured ones by 0.4 eV on average, and was from 1.0 too narrow to 0.4 too wide.", "r²SCAN+U can choose the wrong magnetic order, or give one to a crystal that really has none."], "caution": "Some of these results are doubtful; see the notes after them.", "values": {"formation_energy_eV_per_atom": -2.929, "energy_above_hull_meV_per_atom": 52, "band_gap_eV": 1.87, "density_g_per_cm3": 3.77, "volume_Å3_per_atom": 9.59, "magnetic_order": "ferromagnetic", "kind_of_order_is_decided_in_this_method": false, "net_moment_μB_per_formula_unit": 1.0, "dimensions_of_bonding": 3, "is_polar": false, "nearest_neighbours_Å": {"Mg–O": 1.94, "Cu–O": 2.06, "Sr–O": 2.3}, "neighbours": {"Sr": "6 O (4 at 2.30 and 2 at 2.31 Å) [SrO₆ octahedron]", "Cu": "6 O (4 at 2.06 and 2 at 2.25 Å) [CuO₆ octahedron]", "Mg1, Mg2, Mg3 and Mg4": "6 O at 1.94 to 2.18 Å [MgO₆ octahedron, uneven bonds]", "Mg5, Mg6, Mg7 and Mg8": "6 O at 2.07 to 2.19 Å [MgO₆ octahedron, angles 86 to 97°]", "O1 and O4": "5 Mg at 1.94 to 2.19 Å and 1 Sr at 2.30 to 2.31 Å", "O2": "5 Mg (1 at 2.02 and 4 at 2.10 Å) and 1 Cu at 2.25 Å", "O3, O5, O7 and O8": "6 Mg at 2.07 to 2.16 Å", "O6": "1 Cu at 2.06 Å and 5 Mg (2 at 2.07, 2 at 2.15 and 1 at 2.18 Å)"}, "shortest_distances_of_other_pairs_Å": {"Cu–Mg": 2.93, "Mg–Mg": 2.94, "Sr–Mg": 3.06}, "lowest_mixture_of_other_formulas": [{"formula": "MgO", "space_group": "Fm-3m", "share_of_atoms": 0.938, "formation_energy_eV_per_atom": -3.047, "structure_is_from": "the Materials Project"}, {"formula": "SrCuO2", "space_group": "Cmcm", "share_of_atoms": 0.062, "formation_energy_eV_per_atom": -1.993, "structure_is_from": "the Materials Project"}], "energy_above_that_mixture_meV_per_atom": 52}, "structure": {"cell": {"a": 8.474, "c": 8.542}, "sites": [["Sr", "1a", 0, 0, 0], ["Cu", "1c", 0.5, 0.5, 0], ["Mg", "1b", 0, 0, 0.5], ["Mg", "1d", 0.5, 0.5, 0.5], ["Mg", "2e", 0, 0.5, 0.5], ["Mg", "2f", 0, 0.5, 0], ["Mg", "4j", 0.2557, 0.2557, 0], ["Mg", "4k", 0.2505, 0.2505, 0.5], ["Mg", "8s", 0.2553, 0, 0.2554], ["Mg", "8t", 0.2526, 0.5, 0.2518], ["O", "2g", 0, 0, 0.2701], ["O", "2h", 0.5, 0.5, 0.2636], ["O", "4i", 0, 0.5, 0.2525], ["O", "4l", 0.2711, 0, 0], ["O", "4m", 0.2534, 0, 0.5], ["O", "4n", 0.2567, 0.5, 0], ["O", "4o", 0.2487, 0.5, 0.5], ["O", "8r", 0.25, 0.25, 0.2493]], "relaxed_in": "r²SCAN+U (U = 3 eV on Cu)", "before_relaxation": {"source": "a calculated one from the Materials Project", "space_group": "P4/mmm", "cell": {"a": 8.578, "c": 8.651}, "sites": [["Sr", "1a", 0, 0, 0], ["Cu", "1c", 0.5, 0.5, 0], ["Mg", "1b", 0, 0, 0.5], ["Mg", "1d", 0.5, 0.5, 0.5], ["Mg", "2e", 0, 0.5, 0.5], ["Mg", "2f", 0, 0.5, 0], ["Mg", "4j", 0.2555, 0.2555, 0], ["Mg", "4k", 0.2507, 0.2507, 0.5], ["Mg", "8s", 0.2551, 0, 0.2555], ["Mg", "8t", 0.2529, 0.5, 0.2518], ["O", "2g", 0, 0, 0.2697], ["O", "2h", 0.5, 0.5, 0.2645], ["O", "4i", 0, 0.5, 0.2525], ["O", "4l", 0.2707, 0, 0], ["O", "4m", 0.2533, 0, 0.5], ["O", "4n", 0.256, 0.5, 0], ["O", "4o", 0.2486, 0.5, 0.5], ["O", "8r", 0.2499, 0.2499, 0.2491]]}}, "notes_on_the_results": {"notes": ["Through its 6 O, Sr shares edges with 12 Mg, and corners with 6 Mg. Through its 6 O, Cu shares edges with 12 Mg, and corners with 6 Mg. Through its 6 O, each Mg shares edges with 0 to 1 Sr, 0 to 1 Cu and 10 to 12 Mg, and corners with 0 to 2 Sr, 0 to 2 Cu and 2 to 6 Mg (Mg–O–Mg 173 to 180°).", "Another structure of this formula, one from the Materials Project in space group P4/mmm too, lies 4 meV per atom below the crystal, which counts as a tie, and has nearly the same volume.", "The magnetic order is undecided, since the lowest states are too close to rank with confidence. The spins lie 8.5 Å or more apart and hardly couple, so they would be paramagnetic at all but the lowest temperatures.", "Occupations of the d shells' natural orbitals, out of 1 for each spin, with U = 3 eV on Cu: Cu, majority 1.00 × 3, 0.99 × 2 and minority 1.00 × 3, 0.99, 0.33.", "The electrons with a U may settle in several states, and this is the lowest that a search found in this cell.", "Whether the band gap is direct is left open, since the calculated cell is nearly 32 copies of a smaller one, whose bands it folds together."]}, "run_times": {"relaxation_and_ground_state": ["The learned potential PET-MAD, first guess at the structure, which DFT may not use (64 atoms): 17 s on 4 vCPUs (AMD EPYC).", "r²SCAN+U single point, 13 runs (spin-polarised): from 8 s (64 atoms, 3×3×3 k-mesh, light settings) to 93 s (128 atoms, 4×4×4 k-mesh) on 16 vCPUs, summing to 8.2 min.", "r²SCAN+U single point (64 atoms, 3×3×3 k-mesh, light settings): 11 s on 4 vCPUs (AMD EPYC).", "r²SCAN+U search for the lowest filling of the orbitals (64 atoms, 4 k-points, spin-polarised, light settings): 1.9 min on 16 vCPUs (Intel Xeon).", "r²SCAN+U search for the lowest filling of the orbitals (64 atoms, 4 k-points, spin-polarised, light settings): 55 s on 4 vCPUs (Intel Xeon).", "r²SCAN+U relaxation (64 atoms, 3×3×3 k-mesh, spin-polarised, 6 steps): 19 s on 16 vCPUs (AMD EPYC).", "r²SCAN+U single point with band energies, 2 runs (64 atoms, 128 k-points, spin-polarised): 63 s (bands at 54 k-points) and 2.1 min (bands at 52 k-points) on 16 vCPUs.", "Together these used 3.7 vCPU-hours."]}}